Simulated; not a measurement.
{"compound": "Er(iPr-guan)3", "formula": "C27H60ErN9", "g_per_mol": 678.1, "ligands_with_charges_guessed_from_their_bond_lengths": {"iPr-guan": "CC(C)N=C(N(C)C)[N-]C(C)C, bound by 2 N"}, "crystal": "The start is a measured structure (at 240 K, Milanov et al., 2012, doi:10.1039/c2dt31219k; COD 7020315). As it's used here, it's in P-1 and is made of molecules, with 2 C27H60ErN9 in a primitive cell.", "method": "Plane-wave PAW DFT in VASP 6.6.1, at 520 eV, without spin–orbit coupling. rev-vdW-DF2 relaxed the crystal, with its cell and in its starting symmetry unless a mode at Γ proved clearly unstable, and the free molecule. r²SCAN-D4, r²SCAN+rVV10 and, in all but the dearest crystals, PBE0-D4 are single points on those structures. The compound is taken to stay this crystal and to evaporate whole: melting, other crystal forms, the loss of a ligand and decomposition weren't calculated, so a value doesn't show that it can be sublimed. Each molecule is in a cube that keeps it over 9 Å from its images, with a dipole correction. The crystal's k-mesh is 2×2×1 for its energies, in a primitive cell of 10.5×11.2×16.0 Å, and repeats over at least 10.5 Å for its relaxation. PBE0's exact exchange is cut off at 7 Å in both phases. No larger or smaller molecule was tried in the vapour. Every method shares rev-vdW-DF2's harmonic vibrations. The crystal has no thermal expansion or disorder, which overstates the entropy of sublimation and the pressure. The gas is ideal, with one conformer and any mirror image. Above its melting point the real pressure is the liquid's, which is lower. The vibrations come from finite differences, of 0.007 Å in the gas and 0.007 Å in the crystal, in a cell of 194 atoms at one k-point, with Phonopy and no dipole–dipole correction. Imaginary modes count as real, and none as under 8 cm⁻¹. By our own approximation, each group that can turn has a weak further spring, so that its entropy tends to a free rotor's and doesn't grow without limit.", "known_errors": ["In a check against measurements, rev-vdW-DF2 met our marks for enthalpies and temperatures, but missed our mark for changes between like compounds. They're mostly halides, carbonyls, cyclopentadienyls and β-diketonates, with no amide or alkoxide. Some vibrations, single points and gases' shapes were redone after its first scores.", "On 69 measured crystals the enthalpy's mean error was 13% in rev-vdW-DF2, 13% in r²SCAN-D4, 19% in r²SCAN+rVV10 and 11% in PBE0-D4, with biases of +8%, +3%, +17% and +3%. Part of that is the measurements', as two of one compound differ by 13% on average, in the 39 that have several. In rev-vdW-DF2 the change between 92 like pairs was off by 14 kJ/mol (81% of its mean size), with the right sign in 40 of the 53 changes of 10 kJ/mol or more.", "On 29, the kelvins at which a measured pressure is reached were off by 8%, 12%, 8% and 12%, in that order of methods, and the pressures by a mean 1.0, 1.6, 1.0 and 1.7 powers of ten. For the 16 metal-organics, hypothetical packings included, log10 of the calculated pressure over the measured one averaged +1.2, +1.9, +0.1 and +2.4, and 9 M(acac)3's entropies of sublimation were 12 to 20% too high, which r²SCAN+rVV10's high enthalpies offset.", "Hypothetical packings were off by 24% in 25 enthalpies and 15% in 6 temperatures, in rev-vdW-DF2. The worst temperature, ZrBr4's, was off by -44%.", "A second DFT program, our DFT code, repeated 44 early crystals' static energies on the same structures. It differed by a mean 1.5% in r²SCAN+rVV10, but was always lower in rev-vdW-DF2: by 4 to 7% for compounds with carbon, and by up to 18% for halides.", "In small crystals, 680 eV (six tested) or finer grids (five) moved the static energies by 0.6% at most. Another 3 Å on the least vacuum and the mesh's least repeat (eleven) moved them by up to 0.3%, or 2% in SbI3. A larger cell for the vibrations moved six crystals' entropies by up to 1.6%, and their lowest optical modes by up to 7%, but in 39 whose first cell had forces of over 0.04 eV/Å it moved the entropy by up to 6%, and in 17 of those a low mode by 10 to 58%. ", "For a random 30 early molecules of over 35 atoms, a longer search of the gas's shapes, from another seed, gained at most 0.6 kJ/mol (0.3% of the static energy). "], "spin": {"net_unpaired_electrons": "0", "about": "No other spin of the crystal's own molecule was calculated. The 4f shell of Er is held in the core, and isn't counted."}, "sublimation": [{"change": "Er(iPr-guan)3, crystal → Er(iPr-guan)3, gas", "static_energy_kJ_per_mol": {"rev-vdW-DF2": 150.8, "r²SCAN-D4": 131.6, "r²SCAN+rVV10": 159.3, "PBE0-D4": 118.9, "range": "40.4 kJ/mol, 29% of their mean size"}, "enthalpy_at_298_K_kJ_per_mol": {"rev-vdW-DF2": 147.4, "r²SCAN-D4": 128.2, "r²SCAN+rVV10": 155.9, "PBE0-D4": 115.5, "range": "40.4 kJ/mol, 30% of their mean size"}, "entropy_at_298_K_and_1_bar_J_per_mol_K": 256, "zero_point_change_kJ_per_mol": -4.2}], "vapour_pressure_over_the_crystal": {"°C": [25, 150, 200, 250], "log10_Pa": {"r²SCAN-D4": [-4.1, 2.5, 4.2, 5.5], "r²SCAN+rVV10": [-8.9, -0.9, 1.1, 2.7], "PBE0-D4": [-1.8, 4.1, 5.6, 6.8]}, "K_at_which_it_is_133_Pa_(1_Torr)": {"rev-vdW-DF2": 475, "r²SCAN-D4": 413, "r²SCAN+rVV10": 503, "PBE0-D4": 371, "range": "132 K, 30% of their mean size"}}, "parts_of_the_first_static_energy_kJ_per_mol": {"parting_the_rigid_molecules_in_rev-vdW-DF2": 160.5, "their_relaxing_in_the_gas_in_rev-vdW-DF2": -9.6, "the_D4_term_of_r²SCAN-D4": 99.7, "the_D4_term_of_PBE0-D4": 153.1}, "in_rev-vdW-DF2": {"mean_bonds_Å": {"measured": {"Er–N": 2.356}, "relaxed_crystal": {"Er–N": 2.357}, "gas": {"Er–N": 2.355}}, "crystal": {"density_g_per_cm3": 1.339, "short_contacts_between_molecules_Å": {"H···H": 2.19, "C···H": 2.77, "C···C": 3.5}, "lowest_optical_modes_at_Γ_cm-1": "27 28 29 34 38 38 40 41 44 46 48 50", "space_group": "P-1", "hall_symbol": "-P 1", "cell_Å_and_degrees": [10.49, 11.192, 15.96, 90.93, 95.705, 115.333], "fractional_sites": "Er 0.1905 0.8802 0.2419; N 0.2858 0.6603 0.4266; N 0.8095 0.6845 0.0835; N 0.4589 0.2814 0.2266; N 0.2645 0.7150 0.2821; N 0.2214 0.8336 0.3835; N 0.0650 0.7889 0.1092; N 0.9402 0.7825 0.2187; N 0.4008 0.0496 0.2024; N 0.2430 0.1068 0.2603; C 0.4015 0.6224 0.4264; C 0.1957 0.6092 0.4929; C 0.6904 0.7176 0.0847; C 0.7938 0.5890 0.0164; C 0.4972 0.3705 0.3013; C 0.5384 0.3344 0.1562; C 0.0944 0.5125 0.1968; C 0.3571 0.5989 0.1912; C 0.1262 0.8967 0.5033; C 0.3657 0.0463 0.4639; C 0.1685 0.9709 0.0162; C 0.1710 0.7505 0.9868; C 0.8627 0.6325 0.3331; C 0.7822 0.8119 0.3121; C 0.6157 0.0710 0.2933; C 0.5549 0.9645 0.1455; C 0.0319 0.1319 0.2015; C 0.1360 0.2113 0.3512; C 0.2420 0.5846 0.2474; C 0.2582 0.9016 0.4675; C 0.0883 0.8206 0.0218; C 0.8218 0.7125 0.2674; C 0.5488 0.0714 0.2034; C 0.1698 0.1924 0.2622; C 0.2579 0.7359 0.3646; C 0.9367 0.7519 0.1363; C 0.3687 0.1467 0.2297; H 0.4645 0.6679 0.3749; H 0.3636 0.5134 0.4188; H 0.4723 0.6578 0.4868; H 0.1045 0.6332 0.4831; H 0.2524 0.6494 0.5567; H 0.1550 0.4999 0.4914; H 0.7146 0.7966 0.1336; H 0.5923 0.6311 0.0967; H 0.6688 0.7536 0.0230; H 0.8859 0.5660 0.0221; H 0.6974 0.4960 0.0209; H 0.7826 0.6245 0.9529; H 0.4341 0.3184 0.3513; H 0.4794 0.4594 0.2889; H 0.6108 0.4040 0.3246; H 0.6547 0.3690 0.1723; H 0.5210 0.4204 0.1347; H 0.5011 0.2588 0.1033; H 0.0103 0.4914 0.2382; H 0.0809 0.4175 0.1670; H 0.0801 0.5745 0.1471; H 0.4643 0.6545 0.2252; H 0.3479 0.6528 0.1353; H 0.3463 0.5009 0.1688; H 0.0476 0.7945 0.5098; H 0.0741 0.9443 0.4614; H 0.1556 0.9501 0.5660; H 0.4626 0.0522 0.4396; H 0.3955 0.0977 0.5273; H 0.3194 0.0978 0.4215; H 0.2741 0.0090 0.0534; H 0.1820 0.9956 0.9502; H 0.1095 0.0219 0.0414; H 0.1124 0.6421 0.9872; H 0.1917 0.7756 0.9214; H 0.2742 0.7810 0.0258; H 0.8733 0.5486 0.3026; H 0.7820 0.5931 0.3772; H 0.9654 0.6966 0.3695; H 0.7472 0.8684 0.2671; H 0.8754 0.8832 0.3535; H 0.6966 0.7616 0.3518; H 0.6124 0.1492 0.3347; H 0.7278 0.0887 0.2938; H 0.5572 0.9746 0.3199; H 0.4917 0.8658 0.1675; H 0.5124 0.9680 0.0801; H 0.6652 0.9780 0.1455; H 0.0556 0.1279 0.1361; H 0.9704 0.1906 0.2048; H 0.9657 0.0297 0.2171; H 0.2324 0.2575 0.3969; H 0.0679 0.1148 0.3740; H 0.0787 0.2742 0.3514; H 0.2469 0.5213 0.2989; H 0.3085 0.8540 0.5109; H 0.9856 0.7881 0.9819; H 0.7279 0.6423 0.2255; H 0.6145 0.1681 0.1794; H 0.2375 0.2907 0.2405"}, "gas": {"Er(iPr-guan)3": {"search": "The learned potential OrbMol-v2 relaxed 40 shaken starts, with any groups turned, and no other isomer tried. DFT relaxed the shape that it has in the crystal's start, and the potential's lowest. They ended within 0.3 kJ/mol.", "ligand_atoms_at_bonding_distance": "Er has 6 N", "dipole_D": 0.02, "symmetry_within_0.3_Å": {"symmetry_number": 6, "is_chiral": true}, "lowest_modes_cm-1": "32 32 39 46 46 50 51 52 52 59 60 60", "structure_Å": "Er 0.000 0.000 0.000; N -2.788 0.177 -3.107; N 2.896 2.987 0.380; N -0.109 -3.164 2.727; N -0.561 -0.182 -2.280; N -2.191 0.357 -0.787; N 2.228 0.744 -0.162; N 0.630 2.204 0.537; N 0.339 -2.266 0.544; N -0.447 -0.856 2.147; C -2.846 -0.835 -4.140; C -3.749 1.252 -3.211; C 2.950 3.857 1.535; C 3.902 3.210 -0.635; C -1.239 -3.379 3.603; C 0.982 -4.106 2.848; C 0.972 1.303 -3.506; C 0.896 -1.168 -3.992; C -3.994 1.365 0.538; C -3.659 -1.133 0.510; C 3.592 -0.815 1.168; C 4.024 -0.489 -1.293; C -0.800 3.695 -0.802; C -0.805 3.810 1.716; C -0.916 -3.586 -1.111; C 1.576 -3.859 -0.856; C 0.811 0.536 3.740; C -1.697 0.342 3.887; C 0.078 0.056 -3.574; C -3.559 0.164 -0.305; C 3.571 0.186 0.004; C 0.046 3.544 0.471; C 0.262 -3.564 -0.128; C -0.398 -0.386 3.532; C -1.853 0.117 -2.066; C 1.925 1.986 0.253; C -0.072 -2.103 1.813; H -2.112 -1.622 -3.929; H -2.646 -0.423 -5.149; H -3.853 -1.297 -4.161; H -3.576 1.983 -2.411; H -4.795 0.895 -3.145; H -3.633 1.771 -4.184; H 2.179 3.562 2.257; H 2.800 4.923 1.271; H 3.938 3.770 2.029; H 3.731 2.533 -1.481; H 3.840 4.252 -1.007; H 4.931 3.051 -0.256; H -2.022 -2.641 3.386; H -0.967 -3.302 4.674; H -1.661 -4.390 3.437; H 0.676 -5.143 2.604; H 1.369 -4.106 3.886; H 1.800 -3.814 2.178; H 0.365 2.199 -3.302; H 1.507 1.457 -4.458; H 1.711 1.196 -2.695; H 0.264 -2.068 -4.061; H 1.684 -1.366 -3.249; H 1.379 -1.007 -4.969; H -3.943 2.301 -0.039; H -3.332 1.471 1.413; H -5.025 1.238 0.905; H -3.441 -2.004 -0.126; H -4.671 -1.257 0.931; H -2.930 -1.119 1.336; H 2.836 -1.601 1.007; H 4.584 -1.288 1.263; H 3.362 -0.305 2.116; H 4.029 0.221 -2.134; H 5.037 -0.911 -1.187; H 3.338 -1.312 -1.550; H -0.166 3.601 -1.697; H -1.296 4.679 -0.832; H -1.570 2.907 -0.841; H -0.207 3.721 2.636; H -1.626 3.077 1.775; H -1.248 4.818 1.684; H -1.869 -3.472 -0.571; H -0.947 -4.537 -1.668; H -0.826 -2.755 -1.830; H 1.766 -3.086 -1.618; H 2.429 -3.862 -0.160; H 1.537 -4.836 -1.363; H 1.749 -0.019 3.580; H 0.824 0.946 4.764; H 0.779 1.372 3.022; H -2.573 -0.313 3.758; H -1.830 1.216 3.230; H -1.679 0.698 4.929; H -0.685 0.248 -4.350; H -4.256 0.065 -1.157; H 4.292 0.985 0.252; H 0.842 4.309 0.422; H 0.084 -4.367 0.609; H -0.276 -1.240 4.224"}}}, "run_times": ["r²SCAN single point on a molecule, to choose its spin, in VASP (97 atoms): 130 s on 32 vCPUs (AMD EPYC).", "rev-vdW-DF2 relaxation of a crystal and its cell in VASP (194 atoms): 2,272 s on 16 vCPUs (AMD EPYC).", "rev-vdW-DF2 force constants of a crystal by finite differences in VASP, 8 runs (194 atoms): 3,876 to 7,897 s each on 16 vCPUs (AMD EPYC, Intel Xeon).", "phonons and free energies from the force constants, in Phonopy (194 atoms): 10 s on 4 vCPUs (Intel Xeon).", "single points on a crystal, up to r²SCAN+rVV10, in VASP (194 atoms): 1,331 s on 16 vCPUs (AMD EPYC).", "single points on a crystal, up to PBE0, in VASP (194 atoms): 6,386 s on 16 vCPUs (AMD EPYC).", "rev-vdW-DF2 single point on a molecule in its crystal's shape, in VASP (97 atoms): 177 s on 32 vCPUs (AMD EPYC).", "a search of a molecule's shapes, with the learned potential OrbMol-v2 (97 atoms): 927 s on 8 vCPUs (AMD EPYC).", "rev-vdW-DF2 relaxation of a molecule in VASP, 2 runs (97 atoms): 1,101 to 2,287 s each on 32 vCPUs (AMD EPYC, Intel Xeon).", "rev-vdW-DF2 force constants of a molecule by finite differences in VASP, 6 runs (97 atoms): 1,281 to 2,011 s each on 32 vCPUs (AMD EPYC, Intel Xeon).", "single points on a molecule, up to r²SCAN+rVV10, in VASP (97 atoms): 839 s on 32 vCPUs (Intel Xeon).", "single points on a molecule, up to PBE0, in VASP (97 atoms): 1,696 s on 32 vCPUs (AMD EPYC)."]}